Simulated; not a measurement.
{"material": "amorphous Si₂N₂O", "nominal_atomic_percent": {"N": 40.0, "O": 20.0, "Si": 40.0}, "how_its_cells_were_made": "The learned potential PET-MAD-S 1.6 cooled 6 melts of about 100 atoms (starting temperature 3600 to 4200 K) at 79 to 93 K/ps, with its pressure corrected to DFT's, to 45% of their starting temperature, and then to 300 K in a few ps. VASP, in r²SCAN+rVV10 without spin, then relaxed each glass's atoms and volume at 0 K. Springs kept the hot anions from pairing. So fast a quench leaves more disorder than a real glass has, and the composition may really crystallise or unmix.", "cell": "Number 4 of 6. One cell's values scatter about the glass's.", "atoms_in_the_cell": {"N": 40, "O": 20, "Si": 40}, "structure": {"method": "A learned potential's quench, last relaxed in r²SCAN+rVV10 by our DFT code.", "cubic_cell_side_angstrom": 10.479, "positions_angstrom": {"N": [[5.75, 8.75, 4.81], [10.01, 1.93, 1.58], [7.69, 6.36, 1.02], [5.7, 1.32, 0.5], [0.91, 9.23, 8.11], [2.32, 0.75, 1.7], [9.47, 7.06, 4.72], [6.86, 9.9, 7.16], [5.73, 1.71, 8.21], [9.05, 8.18, 7.46], [9.06, 3.06, 9.36], [1.59, 6.21, 4.07], [7.19, 8.14, 9.48], [5.66, 4.43, 1.87], [0.16, 1.4, 8.25], [7.44, 2.73, 2.01], [3.32, 9.25, 6.78], [5.93, 0.81, 5.37], [9.95, 7.82, 10.18], [6.79, 6.11, 5.36], [4.97, 9.58, 9.31], [0.47, 2.78, 5.73], [3.51, 2.14, 4.73], [8.23, 1.86, 6.81], [3.03, 0.43, 9.24], [8.28, 5.01, 3.21], [3.51, 4.72, 4.27], [4.05, 7.17, 5.02], [1.54, 3.35, 3.1], [1.44, 2.66, 0.11], [2.69, 5.28, 9.54], [4.17, 2.94, 9.62], [8.42, 4.29, 5.73], [8.76, 0.04, 9.01], [3.32, 9.92, 4.14], [6.75, 4.36, 7.85], [4.88, 6.89, 0.38], [0.67, 8.72, 5.44], [6.62, 3.81, 10.06], [0.93, 8.76, 2.67]], "O": [[0.76, 6.52, 8.06], [10.23, 6.7, 2.1], [2.04, 7.49, 0.6], [8.42, 9.49, 5.08], [8.89, 1.99, 4.12], [5.23, 0.74, 2.9], [3.13, 7.65, 8.76], [2.73, 5.73, 6.77], [8.65, 5.77, 9.13], [5.86, 6.79, 2.93], [9.86, 4.54, 0.9], [7.8, 0.23, 2.27], [5.07, 4.04, 6.28], [5.97, 9.18, 1.27], [2.87, 5.34, 1.66], [1.11, 0.97, 3.72], [6.08, 3.46, 4.28], [1.8, 0.77, 6.4], [2.08, 3.2, 7.94], [0.67, 10.35, 10.45]], "Si": [[6.22, 0.22, 1.73], [2.29, 4.9, 3.1], [2.0, 0.82, 0.03], [2.36, 6.3, 8.22], [1.7, 2.33, 4.52], [6.85, 9.77, 5.47], [5.69, 8.43, 10.31], [8.6, 1.64, 2.54], [5.61, 3.36, 8.74], [8.33, 7.06, 10.09], [5.98, 6.08, 1.48], [10.44, 7.83, 8.47], [6.14, 2.97, 0.91], [4.05, 8.82, 5.28], [6.9, 3.98, 2.97], [6.7, 4.61, 6.22], [1.63, 9.62, 6.55], [7.89, 4.34, 9.11], [4.51, 0.78, 4.33], [10.1, 3.05, 0.26], [3.19, 6.32, 0.39], [3.51, 9.28, 8.51], [1.99, 10.14, 3.04], [2.63, 3.55, 9.46], [9.44, 8.41, 5.79], [2.9, 6.0, 5.19], [9.15, 2.74, 5.55], [6.6, 1.12, 6.93], [0.0, 10.39, 8.98], [4.76, 0.98, 9.51], [0.55, 7.84, 1.15], [7.87, 9.2, 8.3], [8.41, 5.72, 4.76], [4.51, 3.54, 4.85], [9.01, 5.6, 1.81], [1.18, 2.1, 7.16], [5.68, 7.08, 4.49], [0.54, 7.57, 4.0], [1.2, 2.07, 2.03], [8.97, 1.66, 8.34]]}}, "density": {"method": "The volume that VASP's r²SCAN+rVV10 gave after the learned potential's quench.", "known_error": "It was 4% from the measured density (root mean square) in 45 oxide glasses and dense films.", "g_per_cm3": 2.89}, "thermal_conductivity": {"method": "Calculated by the harmonic theory of Allen and Feldman, in r²SCAN+rVV10 without spin, by our plane-wave PAW DFT code. That relaxed the cell's atoms again at its volume, to 0.003 eV/Å, and found its force constants by perturbation theory, at 500 eV and Γ. They were interpolated to 4×4×4 wavevectors, with the long-ranged forces of the Born charges. A mode's diffusivity sums its couplings to the others by the heat flux, and we gave that sum's delta function a Gaussian's standard deviation of 1.8 meV, which is four spacings of the lower half of the modes. The modes have Bose–Einstein statistics, and the structure is frozen at every temperature. Anharmonicity, the long free paths of sound waves, any electrons' heat and a film's interfaces are left out.", "known_error": "It usually reads low, and it failed its check on films. For about 55 bulk oxide glasses at room temperature, it gave a median 0.8 of the measured value, and 0.65 to 1.1 for eight in ten. About a quarter of those were measured as diffusivities, which we multiplied by our own heat capacities. For 19 oxide and nitride films the median was 0.8 too, but that range was 0.5 to 1.6, and it predicted the changes between one laboratory's films no better than assuming none. In–Zn and In–Ga–Zn oxides read 0.45 to 0.75, and no oxide of Hf or Zr could be checked. Other temperatures are nearly unchecked, and the cold values can be much lower still, as Si₃N₄'s was at 100 K.", "cautions": ["Some of these results are doubtful; see the notes after them."], "at_300_k_w_per_m_k": 1.37, "along_x_y_and_z_at_300_k_w_per_m_k": [1.27, 1.29, 1.55], "by_temperature_w_per_m_k": {"100 K": 0.524, "150 K": 0.822, "200 K": 1.05, "250 K": 1.23, "300 K": 1.37, "400 K": 1.55, "500 K": 1.67, "600 K": 1.74}, "notes_on_the_results": {"cautions": ["In this cell, some interpolated modes away from Γ are imaginary, and are left out.", "In this cell, halving or doubling the Gaussian changes the value at 300 K by 10%.", "In this cell, halving or doubling the Gaussian changes the value at 100 K by 25%."]}}, "dielectric_response": {"method": "Perturbation theory in r²SCAN+rVV10 by our DFT code, on a shifted 2×2×2 mesh, with the ions' part from the harmonic modes at Γ. One soft mode can dominate that part in a cell.", "known_error": "These weren't themselves checked against measurements. In 356 oxide cells both constants were a median 2% above those of a method in VASP, whose static constant erred by about 25% against measured oxides. That one was 1.6 to 1.8 times too high for five of nine films with much La or Zr, and only 0.4 to 0.6 of the four highest measured constants, those of Nb₂O₅, SrTa₂O₆, LaLuO₃ and a bismuth borate.", "electronic_dielectric_constant": 3.49, "static_dielectric_constant": 7.9, "mean_born_charges_e": {"N": -2.32, "O": -1.99, "Si": 3.31}}, "run_times": ["r²SCAN+rVV10 relaxation, perturbation theory with a field and Allen–Feldman sums in our DFT code (100 atoms): 380 s on 16 vCPUs (AMD EPYC)."]}